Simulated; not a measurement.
{"formula": "CaPb2P2", "space_group": "P6_3/mmc", "property": "relaxed structure and formation energy", "method": {"name": "r²SCAN+rVV10", "program": "dft", "known_error": "On layered crystals in our tests, it missed measured formation enthalpies by 0.08 eV per atom and volumes by 1.9% on average. Its competing phases and elements may have used any of our builds. Put on one zero, their energies agreed within 0.13 meV per atom in nine of ten, but about one magnetic run in fifty ended in another state."}, "notes": ["The values with spin–orbit coupling rest on a further run, with no atom moved. All the others leave it out. In our tests on four compounds of Pb, formation energies lay 0.12 eV per atom below measured enthalpies on average without the coupling, and 0.03 below with it.", "The hull is built from a list of measured and predicted phases of these elements, in the same method. Most of those were relaxed by a learned potential and then loosely by DFT, which in a few left the potential's cell as it was.", "Without spin–orbit coupling, which lowers free atoms of Tl, Pb, Bi and Po, the cohesive energy is too high.", "The formation energy is relative to fcc Ca, fcc Pb and black P (measured enthalpies usually start from red P or else from white P, which lies higher).", "Without spin–orbit coupling, the gap in r²SCAN+rVV10 of a compound of Pb, Bi or Po can be far wider than the real one, as it is in PbTe and Bi₂Te₃."], "caution": "Some of these results are doubtful; see the notes after them.", "structure": {"cell": {"a": 4.038, "c": 20.968}, "sites": [["Ca", "2a", 0, 0, 0], ["Pb", "4f", "1/3", "2/3", 0.1538], ["P", "4f", "1/3", "2/3", 0.5839]], "relaxed_in": "r²SCAN+rVV10", "before_relaxation": {"source": "a calculated one, made by putting other elements into a structure from the Materials Project or the Crystallography Open Database and relaxing it with the learned potential PET-OMat", "space_group": "P6_3/mmc", "cell": {"a": 4.09, "c": 23.592}, "sites": [["Ca", "2a", 0, 0, 0], ["Pb", "4f", "1/3", "2/3", 0.1366], ["P", "4f", "1/3", "2/3", 0.5744]]}}, "values": {"formation_energy_eV_per_atom": -0.585, "energy_above_hull_meV_per_atom": 32, "cohesive_energy_eV_per_atom": 3.69, "band_gap_eV": 0.34, "gap_is_direct": false, "least_direct_gap_eV": 0.63, "density_g_per_cm3": 5.79, "volume_Å3_per_atom": 29.61, "magnetic_order": "none", "formation_energy_with_spin_orbit_eV_per_atom": -0.54, "band_gap_with_spin_orbit_eV": 0.33, "least_direct_gap_with_spin_orbit_eV": 0.54, "dimensions_of_bonding": 2, "is_polar": false, "nearest_neighbours_Å": {"Pb–P": 2.75, "Ca–P": 2.92}, "neighbours": {"Ca": "6 P at 2.92 Å [CaP₆ octahedron]", "Pb": "3 P at 2.75 Å [PbP₃ trigonal pyramid]", "P": "3 Pb at 2.75 Å and 3 Ca at 2.92 Å"}, "shortest_distances_of_other_pairs_Å": {"Ca–Pb": 3.98}, "lowest_mixture_of_other_formulas": [{"formula": "Pb", "share_of_atoms": 0.4}, {"formula": "Ca5P8", "space_group": "C2/m", "share_of_atoms": 0.371, "formation_energy_eV_per_atom": -1.089, "structure_is_from": "the Materials Project"}, {"formula": "CaP3", "space_group": "P-1", "share_of_atoms": 0.229, "formation_energy_eV_per_atom": -0.766, "structure_is_from": "the Materials Project"}], "energy_above_that_mixture_meV_per_atom": -5}, "notes_on_the_results": {"notes": ["DFT reaches this structure both by itself and after a learned potential has taken the relaxation's first steps. No distortion of lower symmetry was looked for, except any that an order of spins or orbitals brings, so the crystal may be unstable against one.", "With a gap as narrow as this crystal's, r²SCAN+rVV10 can put the wrong valley lowest, as it does in Ge.", "Through its 6 P, Ca shares edges with 6 Ca and 6 Pb, and corners with 6 Pb. Through its 3 P, Pb shares edges with 3 Ca, and corners with 3 Ca and 6 Pb (Pb–P–Pb 94°).", "The strongest bonds, judged by their lengths, form layers, and the shortest contact between those is Pb–Pb at 4.04 Å.", "The crystal lies 32 meV per atom above another structure of this formula, one from Alexandria in space group R-3m. That structure has a formation energy of −0.617 eV per atom and 26.9 Å³ per atom, and is listed with 5 atoms in its primitive cell. On its own mesh of k-points, that structure's gap is 0.1 eV in r²SCAN+rVV10 (a full calculation, which looks between those k-points, may find it up to 1 eV narrower, or closed).", "No moments survive from a start with parallel spins.", "The band gap is indirect, from Γ to a point near k = (0.35, 0, 0). The least direct gap lies at Γ. Here k is in the reciprocal axes of the conventional cell.", "Spin–orbit coupling changes the gap by at most a third, and on average narrows the direct gaps by under a third of the least one, so the bands are taken not to be inverted by it."]}, "run_times": {"relaxation_and_ground_state": ["r²SCAN+rVV10 single point, 3 runs (10 atoms): from 7 s (72 k-points) to 23 s (72 k-points, spin-polarised) on 4 vCPUs, summing to 38 s.", "r²SCAN+rVV10 relaxation, 5 runs (10 atoms): from 6 s (162 k-points, 2 steps) to 19 s (98 k-points, 5 steps) on 4 vCPUs, summing to 63 s.", "r²SCAN+rVV10 single point with band energies, 2 runs (10 atoms, 128 k-points): 12 s (bands at 22 k-points) and 30 s (bands at 67 k-points) on 4 vCPUs (Intel Xeon 6975P-C).", "r²SCAN+rVV10 single point with band energies (10 atoms, 128 k-points, bands at 10 k-points): 9 s on 16 vCPUs (Intel Xeon).", "r²SCAN+rVV10+SOC single point with band energies (10 atoms, 72 k-points, bands at 9 k-points): 15 s on 4 vCPUs (AMD EPYC 9R45).", "r²SCAN+rVV10+SOC single point with band energies (10 atoms, 72 k-points, with a search for the band edges over many further k-points): 13 s on 16 vCPUs (AMD EPYC).", "Together these used 16 vCPU-minutes."]}}